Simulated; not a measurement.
{"formula": "HfNi2", "space_group": "Fd-3m", "property": "surface energy and work function", "of": {"face": "(1 1 0)", "termination": "half a plane of Ni, with HfNi at 1.21 Å beneath it as cut"}, "method": {"name": "r²SCAN on a slab", "program": "dft", "known_error": "In our r²SCAN tests, work functions were 0.2 eV too low on average and up to 0.7 (37 faces of 16 crystals), and five elements' mean surface energies within 21% of measurement; compounds' are untested."}, "notes": ["The slab has no spin, so any moment that Ni would take up at the face is left out.", "The surface stress is rough: in our test on one face of a metal, it went from 0.8 to 1.9 N/m with the mesh and the thickness.", "The cut leaves half of one plane on each side, and a face that ends in a whole plane can have very different values.", "The cut breaks 42.0 Hf–Ni (2.85 Å), 18.0 Ni–Ni (2.43 Å) and 6.0 Hf–Hf (2.97 Å) bonds per nm², for the two new faces together.", "The slab is bare and stoichiometric. A learned potential (PET-OMat) chose its cut and starting positions, from which r²SCAN relaxed it. A reconstruction may have been missed, and no other thickness was tried.", "The values leave out spin–orbit coupling."], "values": {"surface_energy_J_per_m2": 2.34, "work_function_eV": 4.14, "tensile_surface_stress_averaged_over_directions_N_per_m": 0.8, "outer_atoms_move_out_from_slab_middle_A": {"Ni": -0.24}}, "structure": {"origin_choice": 2, "cell": {"a": 6.865}, "sites": [["Hf", "8a", 0.125, 0.125, 0.125], ["Ni", "16d", 0.5, 0.5, 0.5]], "relaxed_in": "r²SCAN", "starting_structure": "a calculated one from the Materials Project", "slab": {"atoms": 30, "thickness_A": 12.1, "surface_cell": {"a": 4.85, "b": 6.86, "gamma": 90.0}}}, "ground_state": {"method": "r²SCAN", "program": "dft", "energy_above_hull_meV_per_atom": 42, "magnetic_order": "none"}, "notes_on_the_results": {"notes": ["Another cut of this face gives 2.39 J/m², as the mean of its two sides."]}, "run_times": {"this_property": ["The learned potential PET-OMat, first guess at the structure, which DFT may not use (6 atoms): 9 s on 4 vCPUs (Intel Xeon).", "The learned potential PET-OMat, screening and relaxations of candidate slabs, 3 runs (at most 112 atoms): from 42 s (1 face) to 3.1 min (7 faces) on 16 vCPUs, summing to 4.9 min.", "r²SCAN relaxation in a fixed cell, 2 runs (cell with vacuum): 31 s (24 atoms, 64 k-points, 4 steps) and 3.0 min (48 atoms, 40 k-points, 5 steps) on 16 vCPUs (AMD EPYC).", "r²SCAN single point, 3 runs: from 31 s (24 atoms, 144 k-points, cell with vacuum) to 3.0 min (48 atoms, 84 k-points, cell with vacuum) on 16 vCPUs (AMD EPYC), summing to 4.5 min.", "r²SCAN single point, 5 runs: from 48 s (12 atoms, 1,216 k-points) to 5.5 min (30 atoms, 96 k-points, cell with vacuum) on 4 vCPUs, summing to 14 min.", "r²SCAN single point (30 atoms, 96 k-points, cell with vacuum): 2.6 min on 16 vCPUs (Intel Xeon Platinum 8259CL).", "r²SCAN relaxation in a fixed cell (60 atoms, 36 k-points, cell with vacuum, 5 steps): 2.9 min on 16 vCPUs (AMD EPYC).", "r²SCAN relaxation in a fixed cell (30 atoms, 48 k-points, cell with vacuum, 4 steps): 13 min on 4 vCPUs (AMD EPYC 7R43).", "r²SCAN relaxation in a fixed cell (30 atoms, 48 k-points, cell with vacuum, 4 steps): 5 s on one H100 GPU.", "Together these used 6.8 vCPU-hours and 5 s of an H100.", "These runs were for 5 cuts of its faces together."]}}